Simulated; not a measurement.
{"formula": "BaSr2MgSi2O8", "space_group": "P-3m1", "property": "point defect", "of": {"defect": "O vacancy", "site": ["O", "6i", 0.1751, 0.8249, 0.6771]}, "method": {"name": "HSE06 supercell at one k-point, with the atoms held where r²SCAN left them after a search in PBEsol, and corrected for its size", "program": "VASP 6.6.1, with our DFT code for the band gap and the permittivities, and pydefect 0.10.1 for the correction", "known_error": "Seven anion vacancies' levels were 0.5 eV from measured ones on average."}, "notes": ["Charges from +2 to −2 were calculated, in a supercell of 84 atoms whose images lie 9.5 Å apart. There, at one mean-value k-point, away from Γ, VASP relaxed twelve defect structures with PBEsol, and then, with r²SCAN, the best at each charge that the defect held. A relaxation stops, often at its first step in the second functional, once it is predicted to gain under 4 meV more in the first or 8 meV in the second, and that gain is counted. One that runs out of steps may have up to 50 meV left. The size correction (after Kumagai and Oba) uses a static permittivity of 9.8 to 18.4 by axis. Of two sites it is on the one that is lowest at a charge of +2, by 1.23 eV in PBEsol. Its other charges were started only there, and on another site its levels may differ.", "Only the nearest neighbours are listed, so longer bonds may be left out.", "The remaining notes are on the crystal's structure and ground state.", "The gap in r²SCAN is typically 20 to 30% too narrow, by our tests."], "caution": "Some of these results are doubtful; see the notes after them.", "values": {"host_band_gap_eV": 6.66, "stable_charges": [2, 0, -2], "further_charges_may_be_stable": true, "transition_levels": [{"charges": "+2/0", "above_valence_band_eV": 3.44, "below_conduction_band_eV": 3.22}, {"charges": "0/-2", "above_valence_band_eV": 6.3, "below_conduction_band_eV": 0.36}]}, "structure": {"cell": {"a": 5.495, "c": 7.02}, "sites": [["Ba", "1a", 0, 0, 0], ["Sr", "2d", "1/3", "2/3", 0.3381], ["Mg", "1b", 0, 0, 0.5], ["Si", "2d", "1/3", "2/3", 0.7706], ["O", "2d", "1/3", "2/3", 0.9988], ["O", "6i", 0.1751, 0.8249, 0.6771]], "relaxed_in": "r²SCAN", "starting_structure": "a calculated one from the Materials Project"}, "ground_state": {"method": "r²SCAN", "program": "our DFT code", "energy_above_hull_meV_per_atom": 0, "magnetic_order": "none"}, "notes_on_the_results": {"notes": ["VASP then ran HSE06 on five of the defect's structures and on the perfect cell, with the atoms held. Those are the states that were stable in r²SCAN or might become so, and the hybrid hasn't tested any other charge. The valence-band top is the perfect cell's highest level, moved by r²SCAN's step from its k-point to the true top, and the gap of 6.7 eV is HSE06's by our DFT code.", "As the Fermi level rises through the gap, the defect's charge seems to go from +2 to 0, then −2. (+2/0) lies 3.44 eV above the valence-band top and 3.22 eV below the conduction-band bottom. It takes more than one electron at once (negative U), and there the charge +1 lies 0.33 eV higher. (0/−2) lies 6.30 eV above the valence-band top and 0.36 eV below the conduction-band bottom. It takes more than one electron at once, but there the charge −1 lies 0.09 eV higher, so near that a negative U isn't shown.", "Counting from the valence-band top, the study from r²SCAN's energies, in the same gap, has (+2/0) at 3.39 eV; (0/−2) at 6.32 eV.", "At a charge of +2, its nearest Si (at first 1.64 Å away) moves about 0.9 Å outwards. At a charge of 0, its nearest Si (at first 1.64 Å away) moves about 0.15 Å inwards. At a charge of −2, one O atom nearby moves 1.2 Å away from the site, and then has 1 Si at 1.71 Å and 1 Sr at 2.48 Å, while one other O atom moves 0.6 Å towards the site.", "The study in r²SCAN has these doubts, which the hybrid hasn't tested. A separate search, for the crystal's neutral vacancies, which our DFT code relaxed from a learned potential's guesses, found this defect lower, with a formation energy at the valence-band top of 0.79 eV at a charge of 0, though perhaps on another site. So a stable charge or a level may be missing or wrong here.", "HSE06 often makes so wide a gap too narrow, by a few tenths of an eV or, in the widest, by over 2 eV, so levels may lie further from one edge or both than is given, and one just inside the true gap may be missed."]}, "run_times": {"this_property": ["Our DFT code, r²SCAN single point (14 atoms, 72 k-points): 6 s on 4 vCPUs (AMD EPYC).", "Our DFT code, HSE06 single point (14 atoms, 36 k-points): 16 s on 16 vCPUs (AMD EPYC).", "Our DFT code, r²SCAN single point with band energies (14 atoms, 108 k-points, bands at 4 k-points): 10 s on 4 vCPUs (AMD EPYC).", "Our DFT code, r²SCAN DFPT Γ-point phonons, permittivity and Born charges with their ground state (14 atoms, 72 k-points, further k-points of its own for the field's response): 21 s on 16 vCPUs (AMD EPYC).", "pydefect, finite-size charge corrections, 17 runs: 2 to 5 s each on 4 vCPUs, summing to 54 s.", "Its runs, timed or not, include those on the perfect crystal, and the semilocal search for the defect's structures."]}}